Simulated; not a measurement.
{"formula": "AgGaSe2", "space_group": "P-4m2", "property": "piezoelectric response", "method": {"name": "r²SCAN+rVV10, from the Berry phases and stresses of strained cells, the Born charges and the vibrations at Γ, at 0 K, with the response to a field in r²SCAN", "program": "dft", "known_error": "In our tests of r²SCAN on three crystals like wurtzite, d₃₃ was 2 to 20% from the measured one, and a soft crystal's coefficients, or those whose electrons' and atoms' parts largely cancel, can be much further off."}, "notes": ["The coefficients are the independent ones of one domain, in Voigt's notation, with x along a and y in the plane of a and b. e is for a held strain, and d for a free crystal. Both change sign in the inverted crystal.", "The remaining notes are on the crystal's structure and ground state.", "r²SCAN+rVV10 puts Cu's and Ag's filled d levels too high, so such a compound's gap is typically 0.6 to 1.1 eV too narrow, and can close."], "caution": "Some of these results are doubtful; see the notes after them.", "structure": {"cell": {"a": 3.929, "c": 6.329}, "sites": [["Ag", "1a", 0, 0, 0], ["Ga", "1c", 0.5, 0.5, 0.5], ["Se", "2g", 0, 0.5, 0.2747]], "relaxed_in": "r²SCAN+rVV10", "starting_structure": "a calculated one from the Materials Project"}, "values": {"largest_longitudinal_e_C_per_m2": 0.14, "largest_longitudinal_d_pC_per_N": 3.4, "largest_shear_d_pC_per_N": null, "size_of_hydrostatic_d_pC_per_N": 0.0, "largest_longitudinal_g_mV_m_per_N": 34.8, "largest_thickness_coupling_k2_percent": 0.2, "largest_shear_thickness_coupling_k2_percent": null, "largest_clamped_film_e31f_C_per_m2": 0.17, "largest_harvesting_figure_GPa": 0.28, "e_C_per_m2": {"e15": -0.13, "e31": -0.1}, "d_pC_per_N": null, "elastic_constants_GPa": {"C11": 95.1, "C12": 30.8, "C13": 53.3, "C33": 90.2, "C44": 17.9, "C66": 7.9}}, "ground_state": {"method": "r²SCAN+rVV10", "program": "dft", "energy_above_hull_meV_per_atom": 35, "magnetic_order": "none"}, "notes_on_the_results": {"notes": ["Strain coefficients, for a free crystal, as calculated but too unsure to count: d₁₅ = −7.3 and d₃₁ = −1.6 pC/N.", "The longitudinal e is largest in size along (x, y, z) = (0.82, 0.00, 0.58), at −0.14 C/m². Of that, +0.80 comes from the electrons with the atoms held, and −0.94 from the atoms' shifts.", "A plate's most nearly longitudinal thickness vibration has a coupling k² of up to 0.2%, with the plate's normal along (x, y, z) = (0.80, 0.00, 0.60). Along it, the static permittivity with the cell held is 11.0, and the stiffness against stretching is 92 GPa. A shear thickness vibration's k² is too unsure to count as a result, since a small error in the forces would change it by more than a quarter.", "In a film that its substrate holds in the plane, the transverse coefficient e₃₁,f, which is the charge on its faces for a stretch in the plane, is up to 0.17 C/m² in size, with the film's normal along (x, y, z) = (0.85, 0.00, 0.52). With that normal, e₃₁,f is +0.17 C/m² for a stretch along (x, y, z) = (−0.52, 0.00, 0.85), against +0.13 for one across that. Of the +0.17, −1.01 comes from the electrons with the atoms held, and +1.18 from the atoms' shifts, to which the vibration at 223 cm⁻¹ (51% Se and 49% Ga, by kinetic energy) gives +0.67. The harvesting figure e₃₁,f²/ε is up to 0.28 GPa, with the normal along (x, y, z) = (0.85, 0.00, 0.53), where the film's relative permittivity is 11.2.", "The strain coefficients d are too unsure to count one by one, since together they would change by more than a quarter with C₁₁, C₂₂, … C₆₆ each 1 GPa stiffer and the vibrations stiffer by their likely error. Most of that change comes from the vibrations, the lowest of which is at 34 cm⁻¹. So stiffened, the largest shear coefficient would be 5.4 pC/N. The largest longitudinal d is less sensitive, and is 3.4 pC/N in size, with the field along (x, y, z) = (0.82, 0.00, 0.58). A plate's largest voltage coefficient g is less sensitive, and is 34.8 mV m/N in size, with the field along (x, y, z) = (0.80, 0.00, 0.60). The crystal isn't polar, so an equal pressure on all sides gives no polarisation.", "Those oversensitive figures came out as follows: the shear k² 0.9% and the largest shear coefficient 7.3 pC/N.", "The electrons' and the atoms' parts largely cancel, so e and the figures that follow from it are rough.", "The remaining notes are on the crystal's structure and ground state.", "The crystal lies 35 meV per atom above another structure of this formula, a measured one (COD 1509351) in space group I-42d."]}, "run_times": {"this_property": ["r²SCAN+rVV10 finite-difference Γ-point phonons with their ground state (4 atoms, 384 k-points): 28 s on 16 vCPUs (AMD EPYC).", "r²SCAN DFPT permittivity and Born charges with their ground state (4 atoms, 384 k-points, further k-points of its own for the field's response): 55 s on 4 vCPUs (AMD EPYC).", "r²SCAN+rVV10 single point with Berry-phase polarisation, 5 runs (4 atoms, 1,008 k-points): 15 to 34 s each on 4 vCPUs, summing to 2.1 min.", "Together these used 20 vCPU-minutes."]}}